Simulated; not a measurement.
{"formula": "NaAgO", "space_group": "I4/mmm", "property": "lattice thermal conductivity", "of": {"temperature_K": 300}, "method": {"name": "the phonons' Boltzmann equation with three-phonon, four-phonon and isotope scattering, and wave-like tunnelling between branches, on forces from r²SCAN", "program": "The DFT code, phono3py 4.13 and FourPhonon 1.3, with our own scripts for the force constants", "known_error": "In our test of r²SCAN near 300 K on 44 crystals that are bonded in three dimensions, it lay typically 13% above single crystals' measured values and 50% above polycrystals', and one in ten was off by a factor of 2."}, "notes": ["The conductivity is a mean over directions, for the perfect lattice as it is at 0 K, whether or not that survives to this temperature.", "The force constants were fitted to the forces in 76 randomly displaced supercells, with Born charges found by perturbation theory with r²SCAN.", "The strongest bonds set the cubic forces' share, which says little of a loosely held atom.", "The carriers' medians are weighted by the heat that each mode carries, and that of the free path needn't be the product of the other two. These medians follow whichever modes still carry the heat, so more scattering can raise them.", "Branches are counted from the lowest at each wavevector.", "The phonons' mesh has 650 wavevectors, and a listed mode's share of the heat is that of all its equivalent wavevectors together. The modes nearest Γ also stand for the longer waves that the mesh misses, so their shares, and those of the lowest frequencies, depend on the mesh. The four-phonon rates are sampled at random, so the lifetime and share of a mode that is scattered mostly that way can be far off.", "Tunnelling between branches is in the conductivity, and is left out of the shares of the heat and of the medians.", "Wavevectors q are in the reciprocal axes of the conventional cell.", "The remaining notes are on the crystal's structure and ground state.", "r²SCAN puts Cu's and Ag's filled d levels too high, so such a compound's gap is typically 0.8 to 1.5 eV too narrow, and can close."], "structure": {"cell": {"a": 9.426, "c": 4.6}, "sites": [["Na", "8i", 0.3405, 0, 0], ["Ag", "8h", 0.3421, 0.3421, 0], ["O", "8j", 0.1903, 0.5, 0]], "relaxed_in": "r²SCAN", "starting_structure": "a measured one from the Crystallography Open Database"}, "values": {"conductivity_W_per_m_K": 5.0, "conductivity_by_axis_W_per_m_K": {"a": 4.8, "b": 4.8, "c": 5.6}, "isotopically_pure_conductivity_W_per_m_K": 5.1, "conductivity_in_100_nm_grains_W_per_m_K": 3.4, "conductivity_by_axis_within_one_100_nm_grain_W_per_m_K": {"a": 3.1, "b": 3.1, "c": 4.1}, "frequency_below_which_heat_is_carried_in_100_nm_grains_cm-1": {"50%": 60, "90%": 241}, "percent_of_heat_by_the_lowest_three_branches_in_100_nm_grains": 50, "lattice_thermal_diffusivity_mm2_per_s": 2.4, "isochoric_heat_capacity_MJ_per_m3_K": 2.12, "heat_carriers": {"median_free_path_nm": 33, "median_speed_km_per_s": 1.9, "median_lifetime_ps": 17, "percent_of_heat_capacity_that_carries_half_the_heat": 1.7}, "frequency_below_which_heat_is_carried_cm-1": {"50%": 45, "90%": 222}, "percent_of_heat_by_frequency_cm-1": {"0 to 50": 55, "50 to 100": 21, "100 to 150": 8, "150 to 200": 6, "200 to 250": 5, "250 to 300": 2, "over 300": 3}, "percent_of_heat_by_branch": {"1": 30, "2": 19, "3": 16, "4": 2, "5": 1, "6": 0, "7 to 36": 32}, "modes_that_carry_the_most_heat": [{"branch": 1, "at": "q = (1/5, 0, 0)", "equivalent_wavevectors": 4, "frequency_cm-1": 12, "speed_km_per_s": 1.7, "lifetime_ps": 310, "percent_of_heat": 5.0}, {"branch": 3, "at": "q = (1/5, 0, 1/13)", "equivalent_wavevectors": 8, "frequency_cm-1": 34, "speed_km_per_s": 3.6, "lifetime_ps": 42, "percent_of_heat": 4.6}, {"branch": 3, "at": "q = (1/5, 0, 0)", "equivalent_wavevectors": 4, "frequency_cm-1": 30, "speed_km_per_s": 4.1, "lifetime_ps": 40, "percent_of_heat": 3.5}, {"branch": 1, "at": "q = (0, 0, 1/13)", "equivalent_wavevectors": 2, "frequency_cm-1": 9, "speed_km_per_s": 1.7, "lifetime_ps": 440, "percent_of_heat": 2.3}, {"branch": 2, "at": "q = (0, 0, 1/13)", "equivalent_wavevectors": 2, "frequency_cm-1": 9, "speed_km_per_s": 1.7, "lifetime_ps": 440, "percent_of_heat": 2.3}, {"branch": 1, "at": "q = (1/5, 1/5, 0)", "equivalent_wavevectors": 4, "frequency_cm-1": 17, "speed_km_per_s": 1.6, "lifetime_ps": 170, "percent_of_heat": 1.9}, {"branch": 2, "at": "q = (1/5, 0, 1/13)", "equivalent_wavevectors": 8, "frequency_cm-1": 22, "speed_km_per_s": 2.5, "lifetime_ps": 32, "percent_of_heat": 1.6}, {"branch": 3, "at": "q = (1/5, 1/5, 1/13)", "equivalent_wavevectors": 8, "frequency_cm-1": 45, "speed_km_per_s": 3.4, "lifetime_ps": 18, "percent_of_heat": 1.5}], "heat_capacity_weighted_anharmonic_linewidth_percent_of_frequency": 1.8, "cubic_forces_at_classical_thermal_displacements_percent_of_harmonic": 23, "four_phonon_percent_of_heat_carrying_phonons_scattering": 16, "tunnelling_percent_of_conductivity": 4}, "ground_state": {"method": "r²SCAN", "program": "dft", "energy_above_hull_meV_per_atom": 0, "magnetic_order": "none"}, "notes_on_the_results": {"notes": ["The conductivity would be 23% higher without four-phonon scattering, and 3% lower in the relaxation-time approximation.", "Our own correction for the longest sound waves, which phono3py's mesh samples poorly, gives 11% of the conductivity.", "The grains' walls are taken to scatter every phonon. The conductivity in grains includes 0.19 W/(m K) of tunnelling, which was calculated again with the walls' scattering added to the modes' widths. The values by axis within one grain include tunnelling.", "Tunnelling isn't calculated again for the mean values without four-phonon scattering and with one isotope of each element, but is held at 0.19 W/(m K).", "By the fitted force constants, the lowest optical mode at Γ is 59 cm⁻¹, moving the atoms mostly along c, with 91% of its kinetic energy on Ag; and the lowest mode of the waves that double the cell, at q = (1/2, 1/2, 0), is 33 cm⁻¹, moving the atoms mostly along c, with 66% of its kinetic energy on Ag, 19% on Na and 15% on O. Under 40 cm⁻¹ the fit can be off by tens of cm⁻¹, and can hide a weak instability. A mode can be low because its atoms are heavy, so these shares needn't show which atom is held most loosely.", "A separate calculation of its harmonic spectrum, by frozen waves, found no imaginary mode at its own wavevectors."]}, "run_times": {"this_property": ["Drawing of randomly displaced supercells: 1 s on 4 vCPUs (AMD EPYC).", "r²SCAN single point, 66 runs: from 9 s (48 atoms, 2×2×2 k-mesh) to 38 s (60 atoms, 3×3×3 k-mesh) on 16 vCPUs, summing to 17 min.", "r²SCAN single point, 14 runs (36 atoms): from 13 s (2×2×2 k-mesh) to 28 s (12 k-points) on 4 vCPUs (AMD EPYC), summing to 5.0 min.", "r²SCAN DFPT permittivity and Born charges with their ground state (12 atoms, 81 k-points, further k-points of its own for the field's response): 12 s on 16 vCPUs (AMD EPYC).", "phono3py and FourPhonon, phonon Boltzmann transport with three-phonon scattering and randomly sampled four-phonon processes, after a fit of force constants to given forces (12 atoms, 650 three-phonon q-points): 2.2 min on 16 vCPUs (AMD EPYC).", "Together these used 5.4 vCPU-hours."]}}